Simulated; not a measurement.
{"formula": "Al4SiO8", "space_group": "C2/m", "property": "point defect", "of": {"defect": "Cl on O's site", "site": ["O", "4i", 0.3558, 0, 0.5391]}, "method": {"name": "r²SCAN supercell at one k-point, searched from several starting structures in PBEsol, corrected for its size, and set against HSE06's band edges", "program": "VASP 6.6.1, with our DFT code for the band edges and the permittivity, and pydefect 0.10.1 for the correction"}, "notes": ["The remaining notes are on the crystal's structure and ground state.", "The gap in r²SCAN is typically 20 to 30% too narrow, by our tests."], "caution": "Some of these results are doubtful; see the notes after them.", "values": {"host_band_gap_eV": 6.63, "stable_charges": null, "transition_levels": [{"charges": "+1/0", "above_valence_band_eV": null, "below_conduction_band_eV": null}, {"charges": "0/-1", "above_valence_band_eV": null, "below_conduction_band_eV": null}], "formation_energy_with_fermi_level_at_valence_band_top_eV": {"+1": -1.3, "0": null, "-1": 9.79}, "formation_energy_with_fermi_level_in_mid_gap_eV": 2.02, "growth_for_these_energies": {"favours_the_defect": "most", "chemical_potentials_from_elements_at_0_K_eV": {"Cl": -1.9, "O": -4.56}, "in_equilibrium_with": ["the phases into which the crystal would decompose, in its place", "elemental Si", "solid Al₂O₃ from the Materials Project", "solid Al₂SiO₅ from the Materials Project", "solid AlOCl from the Materials Project"]}, "unpaired_electrons": {"+1": 0, "0": 1, "-1": 0}}, "structure": {"cell": {"a": 11.779, "b": 2.854, "c": 9.036, "beta": 125.56}, "sites": [["Al", "4i", 0.2415, 0, 0.6399], ["Al", "4i", 0.4611, 0, 0.2804], ["Si", "2a", 0, 0, 0], ["O", "4i", 0.1116, 0, 0.6974], ["O", "4i", 0.1577, 0, 0.2116], ["O", "4i", 0.3558, 0, 0.5391], ["O", "4i", 0.4427, 0, 0.0728]], "relaxed_in": "r²SCAN", "starting_structure": "a calculated one from the Open Quantum Materials Database"}, "ground_state": {"method": "r²SCAN", "program": "our DFT code", "energy_above_hull_meV_per_atom": 61, "magnetic_order": "none"}, "notes_on_the_results": {"notes": ["Charges from +1 to −1 were calculated, in a supercell of 104 atoms whose images lie 10.7 Å apart. There, at one mean-value k-point, away from Γ, VASP relaxed 13 defect structures with PBEsol, and then, with r²SCAN, the best at each charge that the defect held. A relaxation stops, often at its first step in the second functional, once it is predicted to gain under 4 meV more in the first or 8 meV in the second, and that gain is counted. One that runs out of steps may have up to 50 meV left. The size correction (after Kumagai and Oba) uses a static permittivity of 7.1 to 10.0 by axis. Of three sites it is on the one that is lowest at a charge of +1, by 0.81 and 1.09 eV in PBEsol. Its other charges were started only there, and on another site its levels may differ. Of the four sites that O has, only three were calculated.", "Aligned by the mean electrostatic potential, HSE06's valence-band top lies 0.94 eV below r²SCAN's, and its conduction-band bottom 0.15 eV above r²SCAN's, whose gap is 5.54 eV with the supercell's settings. Unless it is said below, a deep level stays put while those edges move, so its depth changes by that edge's shift.", "The charges' crossing (+1/−1) lies 5.54 eV above the valence-band top.", "At a charge of +1, it has 3 Al at 2.24 to 2.34 Å and 1 O at 2.71 Å, where O had 4 Al at 1.80 to 2.02 Å and 1 O at 2.48 Å (of which 1 Al is now 2.83 Å away), and lies 0.3 Å off the site, and one Al atom has moved 1.3 Å away from the defect's site. At a charge of −1, it has 3 Al at 2.24 to 2.32 Å and 1 O at 2.71 Å, where O had 4 Al at 1.80 to 2.02 Å and 1 O at 2.87 Å (of which 1 Al is now 3.11 Å away), and lies 0.3 Å off the site, and one Al atom has moved 1.6 Å away from the defect's site. At a charge of 0 the defect has the localised electron. 42% of its orbital is on one Al, with 34% in all on four O nearby. The Al's 4 bonds to O, of 1.75 to 2.02 Å, lengthen by between 0.04 and 0.36 Å. The Al moves 0.26 Å relative to those neighbours.", "These energies put the crystal 61 meV per atom above its competing phases of other formulas, so it is taken as level with them, which narrows the chemical potentials' range or fixes them.", "The following capture's numbers are only for information, and aren't settled, since the energy of one of its two charges isn't. At a charge of 0 the defect can capture a hole from the valence-band top, which frees 4.67 eV. The atoms then move, by 3.2 amu^½ Å in mass-weighted distance, and give 1.65 eV to phonons, so the emission peaks at 3.02 eV. Of that relaxation, 0.41 eV is the correction for the cell's size, mostly for the ions' polarisation beyond it. The motion and its forces are only those within the cell. By the forces that set off that motion, the phonons' mean energy is 70 meV, and so the Huang–Rhys factor is 24. That makes the band 0.80 eV wide at half its height in the cold, and 0.85 eV at 300 K. The two states' parabolas cross 1.4 eV up, which is the classical barrier to capture without light. Any error in HSE06's gap passes into these energies.", "At a charge of 0 the electron is loosely trapped. In our tests such ones came out up to 1.1 eV deeper than in HSE06, so that charge's energy and levels aren't settled.", "These numbers aren't settled, and are only for information. The charges that came out stable are +1, 0 and −1. With the Fermi level at the valence-band top, the formation energy came out at 3.38 eV at a charge of 0. A localised carrier's energy is from an orbital of the distorted cell without it, and moves with its band edge from r²SCAN to HSE06. Counted from the valence-band top, the runs put the level (+1/0) at 4.67 eV and the level (0/−1) at 6.42 eV.", "Cl₂ and O₂ are taken as no richer than at 1000 K and 1 bar, and all else is at 0 K. With the Fermi level less than 1.30 eV above the valence-band top its energy is below zero, so it would form until it had pushed the Fermi level back. No growth is in equilibrium with so unstable a crystal. Its own atoms' chemical potentials are on average 0.06 eV higher than those that are used, and one element's may be many times that, which would shift the formation energies, but not the levels.", "Only the nearest neighbours are listed, so longer bonds may be left out. HSE06 often makes so wide a gap too narrow, by a few tenths of an eV or, in the widest, by over 2 eV, so levels may lie further from one edge or both than is given, and one just inside the true gap may be missed. The edges' error also passes into the formation energies of charged states, and of those with a shallow or localised carrier."], "on_the_method": {"known_error": "Twenty donors' levels were 0.15 eV from measured ones on average, but the seven deeper than 0.1 eV were 0.4 off and the worst 1.4; formation energies were 0.5 eV off for Schottky and Frenkel pairs, nearly all in halides, and a like calculation of neutral oxygen vacancies was 0.8 eV off."}}, "run_times": {"this_property": ["Our DFT code, r²SCAN single point (13 atoms, 80 k-points): 5 s on 4 vCPUs (Intel Xeon 6975P-C).", "Our DFT code, HSE06 single point with band energies (13 atoms, 48 k-points, bands at 1 k-point): 3.9 min on 16 vCPUs (AMD EPYC).", "Our DFT code, r²SCAN single point with band energies (13 atoms, 144 k-points, bands at 4 k-points): 7 s on 4 vCPUs (AMD EPYC).", "Our DFT code, r²SCAN DFPT Γ-point phonons, permittivity and Born charges with their ground state (13 atoms, 80 k-points, further k-points of its own for the field's response): 16 s on 16 vCPUs (AMD EPYC).", "pydefect, finite-size charge corrections, 15 runs: 2 to 3 s each on 4 vCPUs, summing to 39 s.", "Its runs, timed or not, include those on the perfect crystal, and any on an element, but not those behind its hull of competing phases."]}}